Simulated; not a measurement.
{"formula": "RuCl2F5", "space_group": "P-1", "property": "Mössbauer parameters", "of": {"nucleus": "99Ru"}, "method": {"name": "r²SCAN+rVV10", "program": "dft", "known_error": "In our tests its isomer shifts missed 11 measured ones by 0.06 mm/s on average, of a range of 1.9."}, "notes": ["The parameters are for atoms at rest. Velocities are for the γ ray of 89.4 keV. The coupling is eQVzz, for the excited level's tabulated quadrupole moment Q of +231 mb (Stone, IAEA, INDC(NDS)-0833, 2021). A site's number counts its element's sites in the structure's order.", "The hyperfine field rests on the calculated magnetic order, leaves out its orbital and dipolar parts, which can be as large, and isn't given as a value. In our tests on two oxides, with parallel spins, it was 0.9 and 2.9 times the measured one.", "The isomer shift is against Ru metal, from the density at the nucleus by a straight line that is fitted to the measured shifts of 11 sites. Four of those are complex ions, which we calculated in salts of our own choice. We haven't compared this nucleus's calculated couplings with measured ones.", "The gradients are those of the magnetic state, whose order, uneven filling of the orbitals or slight distortion can give a site a gradient or an asymmetry that the structure's symmetry forbids.", "The gradient at Ru depends on how its open d shell is filled, which spin–orbit coupling, left out here, can change. In our tests on four salts of Fe with nearly degenerate d orbitals, the splittings were mostly 1.6 to 3 times too large.", "The remaining notes are on the crystal's structure and ground state.", "Without a U, r²SCAN+rVV10 can turn an insulating oxide or halide with moments into a metal.", "r²SCAN+rVV10 can give a metal moments that are too large, or that the real one lacks, and can choose the wrong order."], "caution": "The crystal's structure or ground state is in some doubt; see the notes after the results.", "values": {"sites": {"Ru1": {"isomer_shift_mm_per_s": -0.11, "quadrupole_coupling_mm_per_s": 1.69, "Vzz_1e21_V_per_m2": 21.8, "asymmetry": 0.11, "Vzz_axis": "towards a neighbouring F", "contact_hyperfine_field_T": null}, "Ru2": {"isomer_shift_mm_per_s": -0.16, "quadrupole_coupling_mm_per_s": 1.5, "Vzz_1e21_V_per_m2": 19.3, "asymmetry": 0.25, "Vzz_axis": "towards a neighbouring F", "contact_hyperfine_field_T": null}}, "mean_isomer_shift_mm_per_s": -0.13}, "structure": {"cell": {"a": 6.106, "b": 7.328, "c": 7.138, "alpha": 96.05, "beta": 81.33, "gamma": 63.02}, "sites": [["Ru", "1a", 0, 0, 0], ["Ru", "1c", 0, 0.5, 0], ["Cl", "2i", 0.3419, 0.0549, 0.454], ["Cl", "2i", 0.3876, 0.4887, 0.4184], ["F", "2i", 0.0435, 0.9007, 0.7411], ["F", "2i", 0.0929, 0.7205, 0.0619], ["F", "2i", 0.1129, 0.3955, 0.2133], ["F", "2i", 0.3184, 0.3375, 0.8463], ["F", "2i", 0.3328, 0.937, 0.9571]], "relaxed_in": "r²SCAN+rVV10", "starting_structure": "a calculated one from the Alexandria database"}, "ground_state": {"method": "r²SCAN+rVV10", "program": "dft", "energy_above_hull_meV_per_atom": 54, "magnetic_order": "ferrimagnetic", "kind_of_order_is_decided_in_this_method": false}, "notes_on_the_results": {"notes": ["At Ru1 the calculation gives a contact hyperfine field of size 53.2 T.", "At Ru2 the calculation gives a contact hyperfine field of size 52.9 T.", "The remaining notes are on the crystal's structure and ground state.", "The crystal's relaxation began in space group P-1 with 8 atoms in the primitive cell, and didn't keep that symmetry.", "The pattern of the opposed spins is in doubt, since the order that was lowest in rougher runs seems to lack a change of structure by which the ground state gained.", "The ground state leaves out spin–orbit coupling, which is strong on Ru, and can change or remove the moments, and with them the order and any gap."]}, "run_times": {"this_property": ["r²SCAN+rVV10 single point with electric field gradients, 2 runs (16 atoms, spin-polarised): 2.2 min (360 k-points) and 4.7 min (756 k-points) on 16 vCPUs (Intel Xeon).", "r²SCAN+rVV10 single point (16 atoms, 360 k-points, spin-polarised): 4.3 min on 16 vCPUs (Intel Xeon).", "Together these used 3.0 vCPU-hours."]}}